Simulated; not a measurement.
{"formula": "Ba2Au5Ga3", "space_group": "P-4m2", "property": "relaxed structure and formation energy", "method": {"name": "r²SCAN", "program": "dft", "known_error": "On alloys and other crystals with few anions or none in our tests, it missed measured formation enthalpies by 0.05 eV per atom and volumes by 1.5% on average. Its competing phases and elements may have used any of our builds. Put on one zero, their energies agreed within 0.13 meV per atom in nine of ten, but about one magnetic run in fifty ended in another state."}, "notes": ["A learned potential took the relaxation's first steps, and DFT finished it. No distortion of lower symmetry was looked for, except any that an order of spins or orbitals brings, so the crystal may be unstable against one.", "The values with spin–orbit coupling rest on a further run, with no atom moved. All the others leave it out.", "The hull is built from a list of measured and predicted phases of these elements, in the same method. Most of those were relaxed by a learned potential and then loosely by DFT, which in a few left the potential's cell as it was.", "In our tests the cohesive energies of 22 transition metals missed by 0.4 eV per atom on average, and a compound carries its elements' errors in proportion.", "The states at the Fermi level are averaged over about 0.1 eV.", "A label such as Au1 counts that element's sites, in the structure's order.", "The formation energy is relative to bcc Ba, fcc Au and α-Ga."], "structure": {"cell": {"a": 4.585, "c": 11.082}, "sites": [["Ba", "2g", 0, 0.5, 0.2413], ["Au", "1a", 0, 0, 0], ["Au", "1b", 0.5, 0.5, 0], ["Au", "1c", 0.5, 0.5, 0.5], ["Au", "2g", 0, 0.5, 0.8484], ["Ga", "1d", 0, 0, 0.5], ["Ga", "2g", 0, 0.5, 0.6191]], "relaxed_in": "r²SCAN", "before_relaxation": {"source": "a calculated one from the Alexandria database", "space_group": "P-4m2", "cell": {"a": 4.677, "c": 11.07}, "sites": [["Ba", "2g", 0, 0.5, 0.2401], ["Au", "1a", 0, 0, 0], ["Au", "1b", 0.5, 0.5, 0], ["Au", "1c", 0.5, 0.5, 0.5], ["Au", "2g", 0, 0.5, 0.8496], ["Ga", "1d", 0, 0, 0.5], ["Ga", "2g", 0, 0.5, 0.6185]]}}, "values": {"formation_energy_eV_per_atom": -0.58, "energy_above_hull_meV_per_atom": 53, "cohesive_energy_eV_per_atom": 3.55, "band_gap_eV": 0.0, "states_at_fermi_level_per_eV_per_atom": 0.33, "unenhanced_sommerfeld_coefficient_mJ_per_K2_per_mol_of_atoms": 0.77, "density_g_per_cm3": 10.47, "volume_Å3_per_atom": 23.3, "magnetic_order": "none", "formation_energy_with_spin_orbit_eV_per_atom": -0.577, "band_gap_with_spin_orbit_eV": 0.0, "states_at_fermi_level_with_spin_orbit_per_eV_per_atom": 0.33, "dimensions_of_bonding": 3, "is_polar": false, "nearest_neighbours_Å": {"Au–Ga": 2.54, "Ga–Ga": 2.65, "Au–Au": 2.84, "Ba–Au": 3.39}, "neighbours": {"Ba": "10 Au (4 at 3.39, 4 at 3.52 and 2 at 3.67 Å) and 6 Ga (4 at 3.59 and 2 at 3.67 Å)", "Au1 and Au2": "8 Au (4 at 2.84 and 4 at 3.24 Å) and 4 Ba at 3.52 Å [distorted cuboctahedron]", "Au3": "8 Ga (4 at 2.65 and 4 at 3.24 Å) and 4 Ba at 3.67 Å", "Au4": "1 Ga at 2.54 Å, 4 Au at 2.84 Å and 4 Ba at 3.39 Å", "Ga1": "4 Ga at 2.65 Å, 4 Au at 3.24 Å and 4 Ba at 3.67 Å", "Ga2": "3 Au (1 at 2.54 and 2 at 2.65 Å), 2 Ga at 2.65 Å and 4 Ba at 3.59 Å"}, "lowest_mixture_of_other_formulas": [{"formula": "BaAu3Ga2", "space_group": "Cmcm", "share_of_atoms": 0.6, "formation_energy_eV_per_atom": -0.591, "structure_is_from": "Alexandria"}, {"formula": "BaAu2Ga2", "space_group": "P4/nmm", "share_of_atoms": 0.25, "formation_energy_eV_per_atom": -0.625, "structure_is_by_analogy": true}, {"formula": "BaAu2", "space_group": "P6/mmm", "share_of_atoms": 0.15, "formation_energy_eV_per_atom": -0.816, "structure_is_from": "the Materials Project"}], "energy_above_that_mixture_meV_per_atom": 53}, "notes_on_the_results": {"notes": ["Another structure of this formula, one from Alexandria in space group Ibam, lies 40 meV per atom below the crystal. That structure has a formation energy of −0.621 eV per atom and 23.3 Å³ per atom, and is listed with 20 atoms in its primitive cell. On its own mesh of k-points, that structure's gap is zero in r²SCAN.", "No lower state came from starting with parallel spins."]}, "run_times": {"relaxation_and_ground_state": ["The learned potential PET-MAD, first guess at the structure, which DFT may not use (10 atoms): 14 s on 4 vCPUs (AMD EPYC).", "r²SCAN single point, 5 runs (10 atoms): from 16 s (128 k-points, light settings) to 44 s (384 k-points) on 4 vCPUs (Intel Xeon), summing to 2.5 min.", "r²SCAN relaxation, 2 runs (10 atoms, 5 steps): 9 s (192 k-points) and 14 s (384 k-points) on 16 vCPUs (AMD EPYC).", "r²SCAN single point with band energies (10 atoms, 196 k-points, bands at 111 k-points): 27 s on 16 vCPUs (Intel Xeon).", "r²SCAN single point with density of states (10 atoms, 147 k-points, 1,176-point k-mesh for the density of states): 35 s on 16 vCPUs (Intel Xeon).", "r²SCAN+SOC single point with density of states (10 atoms, 147 k-points, 1,176-point k-mesh for the density of states): 41 s on 16 vCPUs (AMD EPYC).", "Together these used 45 vCPU-minutes."]}}